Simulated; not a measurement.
{"formula": "PuIr6Si4", "space_group": "P-6m2", "property": "Bader charges", "method": {"name": "r²SCAN, with Bader's analysis of the density", "program": "our DFT code", "known_error": "In our tests on over 100 crystals, our DFT code's and VASP's mean charges of an element differed by 0.01 e in the median, and by about 0.3 e at most, in perchlorates, where our DFT code's match a calculation with all the electrons."}, "notes": ["Sites are numbered by element in the order of the structure's list, and are given only where an element's atoms differ by 0.05 e or more.", "A Bader charge is not an oxidation state: in a salt it's usually smaller, and in an alloy it also counts how the atoms share the space.", "Our own script averages the atoms' charges, and gives any maximum of the density on a bond between two like atoms of a non-metal or metalloid to those atoms.", "Electrons between the atoms, as in an electride, count as an atom's unless the density has a maximum there.", "The values leave out spin–orbit coupling.", "The remaining notes are on the crystal's structure and ground state.", "A partly filled 5f shell has several states in r²SCAN, and a calculation can end in one that is up to 0.1 eV per atom above the lowest, with another gap and another ranking of the magnetic orders. In our tests, r²SCAN's volumes for metals with moments on plutonium ran from 6% too small to 10% too large.", "The ground state's moments on plutonium are the spins alone, without the orbital moments that spin–orbit coupling brings. The real moments on plutonium, and their order, may be quite different, and in many such metals they vanish.", "DFT can miss strong correlation in the 5f bands of plutonium, so the real states at the Fermi level may be quite different.", "r²SCAN can give a metal moments that are too large, or that the real one lacks, and can choose the wrong order."], "caution": "The crystal's structure or ground state is in some doubt; see the notes after the results.", "values": {"mean_charges_e": {"Pu": 1.6, "Ir": -1.05, "Si": 1.18}, "charges_of_unlike_sites_e": {"Ir1": -0.97, "Ir2": -1.14, "Si1": 1.5, "Si2": 1.08}, "mean_basin_volumes_Å3": {"Pu": 18.1, "Ir": 18.1, "Si": 8.9}}, "structure": {"cell": {"a": 6.99, "c": 3.837}, "sites": [["Pu", "1a", 0, 0, 0], ["Ir", "3j", 0.5328, 0.4672, 0], ["Ir", "3k", 0.1987, 0.8013, 0.5], ["Si", "1c", "1/3", "2/3", 0], ["Si", "3k", 0.8023, 0.1977, 0.5]], "relaxed_in": "r²SCAN", "starting_structure": "a calculated one from the Alexandria database"}, "ground_state": {"method": "r²SCAN", "program": "our DFT code", "energy_above_hull_meV_per_atom": 0, "magnetic_order": "antiferromagnetic"}, "notes_on_the_results": {"notes": ["The remaining notes are on the crystal's structure and ground state.", "In its magnetic order, a distortion shifts atoms by up to 0.01 Å, which is averaged out in the structure that is given."]}, "run_times": {"this_property": ["Our DFT code, r²SCAN single point with Bader charges (22 atoms, 384 k-points, spin-polarised): 3.6 min on 16 vCPUs (Intel Xeon)."]}}